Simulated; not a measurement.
{"formula": "Co3(SeO3)3·H2O", "space_group": "P-1", "property": "refractive index and optical absorption", "method": {"name": "r²SCAN+U by independent particles, moved to HSE06's gap, without excitons, local fields, phonons or spin–orbit coupling", "program": "dft", "known_error": "We have no test on magnets, and in our tests on 54 other crystals with direct gaps over 1.2 eV, it missed the refractive index measured below the gap by 3% on average."}, "notes": ["In a magnet one shift for all transitions is crude, and those within an ion's own shell, which colour many such crystals, are missing.", "The onsets share the error of HSE06's gap. In our tests on 44 magnetic insulators of 3d metals, HSE06 missed the measured gap, mostly an edge of absorption, by 0.7 eV on average, and was usually too wide.", "The remaining notes are on the crystal's structure and ground state.", "In our tests on oxides, the gap in r²SCAN with a U missed measured ones by 0.5 eV on average, and was about as often too wide as too narrow.", "r²SCAN+U can choose the wrong magnetic order, or give one to a crystal that really has none."], "values": {"refractive_index_at_long_wavelengths": 1.84, "electronic_permittivity": 3.39, "refractive_index_at_589_nm": 1.88, "refractive_index_at_589_nm_by_polarisation": {"at 33° from c": 1.84, "at 57° from b": 1.88, "at 23° from a": 1.91}, "birefringence_at_long_wavelengths": 0.07, "birefringence_at_589_nm": 0.075, "abbe_number": 34, "onset_of_direct_absorption_at_1_per_μm_eV": 4.56, "onset_above_band_gap_eV": 0.25, "onset_of_direct_absorption_at_10_per_μm_eV": 5.54, "direct_absorption_at_589_nm_per_μm": 0, "efficiency_of_an_ideal_solar_cell_0.5_μm_thick_by_direct_absorption_percent": 0.0}, "structure": {"cell": {"a": 8.121, "b": 8.27, "c": 8.54, "alpha": 69.28, "beta": 62.95, "gamma": 67.54}, "sites": [["Co", "1a", 0, 0, 0], ["Co", "1h", 0.5, 0.5, 0.5], ["Co", "2i", 0.1538, 0.5368, 0.2978], ["Co", "2i", 0.2168, 0.3559, 0.8896], ["H", "2i", 0.4455, 0.3084, 0.0999], ["H", "2i", 0.4612, 0.6238, 0.814], ["Se", "2i", 0.0675, 0.7324, 0.7375], ["Se", "2i", 0.2966, 0.1694, 0.5629], ["Se", "2i", 0.3248, 0.8283, 0.2007], ["O", "2i", 0.0354, 0.4457, 0.1735], ["O", "2i", 0.0463, 0.195, 0.065], ["O", "2i", 0.0976, 0.3269, 0.5269], ["O", "2i", 0.1968, 0.7861, 0.1138], ["O", "2i", 0.2091, 0.0203, 0.7475], ["O", "2i", 0.2884, 0.6027, 0.7427], ["O", "2i", 0.3102, 0.6395, 0.3731], ["O", "2i", 0.3661, 0.2886, 0.6425], ["O", "2i", 0.4181, 0.3721, 0.1913], ["O", "2i", 0.4487, 0.2259, 0.9538]], "relaxed_in": "r²SCAN+U (U = 2.3 eV on Co)", "starting_structure": "a measured one from the Crystallography Open Database"}, "ground_state": {"method": "r²SCAN+U", "program": "dft", "energy_above_hull_meV_per_atom": 0, "magnetic_order": "antiferromagnetic"}, "notes_on_the_results": {"notes": ["Every transition is moved up by 1.04 eV, which makes the least direct gap 4.34 eV, as in HSE06. The band gap in HSE06 is 4.32 eV, and without phonons nothing is absorbed between the two.", "The transition across r²SCAN+U's least direct gap is forbidden or nearly so: its Kane energy 2|p|²/m is under 0.01 eV. The first transition at that point whose mean Kane energy is 1 eV or more lies 2.04 eV higher.", "Some polarisation reaches 1 per μm at 4.55 eV, and at 4.69 eV all of them do, a spread of 0.14 eV. The first polarisation lies at 30° from a and the last at 46° from c, 86° apart.", "Up to 11 eV, the mean ε₂, smoothed by 0.1 eV, has a peak of 3.7 at 7.8 eV."]}, "run_times": {"this_property": ["HSE06 single point with band energies (72 atoms, 4 k-points, bands at 4 k-points, spin-polarised): 2.0 min on 32 vCPUs (AMD EPYC).", "r²SCAN+U single point with independent-particle optics (72 atoms, 48 k-points, 584 bands, k·p interpolation between the k-points, spin-polarised): 7.9 min on 16 vCPUs (AMD EPYC).", "r²SCAN+U single point with independent-particle optics (72 atoms, 48 k-points, 1 k-point for the optics, 169 empty bands, spin-polarised): 15 min on 16 vCPUs (AMD EPYC).", "Together these used 7.1 vCPU-hours."]}}